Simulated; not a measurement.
{"formula": "Pb2TeI2", "space_group": "P-3m1", "property": "orbital make-up of the electronic states", "method": {"name": "r²SCAN+rVV10, with Löwdin's projections of the states", "program": "our DFT code", "known_error": "In our tests on 61 crystals, our DFT code and VASP agreed within 0.05 eV on a centre and 1 point on a share nine times in ten, but another choice of orbitals often changes a share by 10 to 60% of itself, and typically moves a centre by 0.1 eV, or by 0.3 for an early metal's d and 0.7 for a metal's p."}, "notes": ["Our DFT code projects the states on free atoms' orbitals, made orthogonal by Löwdin's method, and our own script averages over energy, so counts and shares are approximate.", "A shell's centre is the mean energy of the middle 80% of its filled states, over all its element's atoms, and its marks are the means around their 10% and 90% points. Its count includes its share of the bonds, so a formally empty shell has one too.", "Energies are from the valence-band top, and states are counted down to −17 eV. A shell may have gaps between its marks, so its centre is a mean and needn't be a level. Weight in a distant band can pull a mark far out, and the centre too.", "The shares of the highest filled and the lowest empty state are means over any states that are degenerate with them. Those within 0.3 eV can differ, since a flatter band nearby can outweigh that state.", "The rest of the states lies in shells that aren't named, such as most elements' outer s, or in no orbital, as between the atoms.", "These states are calculated without spin–orbit coupling, which would split I 5p, Pb 6p and Te 5p.", "The remaining notes are on the crystal's structure and ground state.", "Without spin–orbit coupling, the gap in r²SCAN+rVV10 of a compound of Pb, Bi or Po can be far wider than the real one, as it is in PbTe and Bi₂Te₃.", "With spin–orbit coupling a gap in r²SCAN+rVV10 is usually too narrow, so it needn't be nearer the real one than the gap without."], "caution": "The crystal's structure or ground state is in some doubt; see the notes after the results.", "structure": {"cell": {"a": 4.573, "c": 10.83}, "sites": [["Pb", "2d", "1/3", "2/3", 0.1746], ["Te", "1a", 0, 0, 0], ["I", "2d", "1/3", "2/3", 0.6524]], "relaxed_in": "r²SCAN+rVV10", "starting_structure": "a calculated one, made by putting other elements into a structure from the Materials Project or the Crystallography Open Database and relaxing it with the learned potential PET-OMat"}, "values": {"filled_shells": {"Pb 6s": {"electrons_per_atom": 2.0, "centre_eV": -7.29, "lower_mark_eV": -9.3, "upper_mark_eV": -1.8}, "Pb 6p": {"electrons_per_atom": 1.7, "centre_eV": null, "lower_mark_eV": null, "upper_mark_eV": -1.4}, "Te 5s": {"electrons_per_atom": 1.8, "centre_eV": -10.36, "lower_mark_eV": -11.1, "upper_mark_eV": -7.2}, "Te 5p": {"electrons_per_atom": 4.5, "centre_eV": -1.64, "lower_mark_eV": -4.8, "upper_mark_eV": -0.5}, "I 5p": {"electrons_per_atom": 5.2, "centre_eV": -1.98, "lower_mark_eV": -3.4, "upper_mark_eV": -0.7}}, "shares_within_0.3_eV_of_the_valence_band_top_percent": {"Te 5p": 48, "I 5p": 26, "Pb 6s": 17, "Pb 6p": 7, "the rest": 2}, "shares_within_0.3_eV_of_the_conduction_band_bottom_percent": {"Pb 6p": 74, "Te 5s": 11, "I 5p": 5, "Te 5p": 2, "Pb 6s": 1, "the rest": 9}, "shares_of_the_highest_filled_state_percent": {"Te 5p": 47, "I 5p": 27, "Pb 6s": 20, "Pb 6p": 5, "the rest": 2}, "shares_of_the_lowest_empty_state_percent": {"Pb 6p": 76, "Te 5s": 12, "I 5p": 1, "the rest": 10}}, "ground_state": {"method": "r²SCAN+rVV10", "program": "our DFT code", "energy_above_hull_meV_per_atom": 8, "magnetic_order": "none"}, "notes_on_the_results": {"notes": ["Part of Pb 6p lies far down, among the s bands, which pull its lower mark down to −10.6 eV, and can pull its centre too, which comes out at −3.27 eV, so neither is given as a value.", "The remaining notes are on the crystal's structure and ground state.", "The crystal's relaxation moved far from the starting structure."]}, "run_times": {"this_property": ["Our DFT code, r²SCAN+rVV10 single point with density of states (5 atoms, 147 k-points, 980-point k-mesh for the density of states): 9 s on 16 vCPUs (Intel Xeon)."]}}